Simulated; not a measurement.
{"formula": "Ba4Cu", "space_group": "Pm-3m", "property": "relaxed structure and formation energy", "method": {"name": "r²SCAN", "program": "dft", "known_error": "On alloys and other crystals with few anions or none in our tests, it missed measured formation enthalpies by 0.05 eV per atom and volumes by 1.5% on average. Its competing phases and elements may have used any of our builds. Put on one zero, their energies agreed within 0.13 meV per atom in nine of ten, but about one magnetic run in fifty ended in another state."}, "notes": ["A learned potential took the relaxation's first steps, and DFT finished it. No distortion of lower symmetry was looked for, except any that an order of spins or orbitals brings, so the crystal may be unstable against one.", "In our tests the cohesive energies of 22 transition metals missed by 0.4 eV per atom on average, and a compound carries its elements' errors in proportion.", "The states at the Fermi level are averaged over about 0.1 eV.", "A label such as Ba1 counts that element's sites, in the structure's order."], "structure": {"cell": {"a": 6.525}, "sites": [["Ba", "1a", 0, 0, 0], ["Ba", "3c", 0, 0.5, 0.5], ["Cu", "1b", 0.5, 0.5, 0.5]], "relaxed_in": "r²SCAN", "before_relaxation": {"source": "a calculated one from the Alexandria database", "space_group": "Pm-3m", "cell": {"a": 6.511}, "sites": [["Ba", "1a", 0, 0, 0], ["Ba", "3c", 0, 0.5, 0.5], ["Cu", "1b", 0.5, 0.5, 0.5]]}}, "values": {"formation_energy_eV_per_atom": null, "cohesive_energy_eV_per_atom": 2.37, "band_gap_eV": 0.0, "states_at_fermi_level_per_eV_per_atom": 0.45, "unenhanced_sommerfeld_coefficient_mJ_per_K2_per_mol_of_atoms": 1.06, "density_g_per_cm3": 3.66, "volume_Å3_per_atom": 55.57, "magnetic_order": "antiferromagnetic", "kind_of_order_is_decided_in_this_method": true, "net_moment_μB_per_formula_unit": 0.0, "dimensions_of_bonding": 3, "is_polar": false, "nearest_neighbours_Å": {"Ba–Cu": 3.26, "Ba–Ba": 4.61}, "neighbours": {"Ba1": "12 Ba at 4.61 Å [cuboctahedron]", "Ba2": "2 Cu at 3.26 Å (180° apart) and 12 Ba at 4.61 Å", "Cu": "6 Ba at 3.26 Å [octahedron]"}, "energy_above_hull_meV_per_atom": null}, "notes_on_the_results": {"notes": ["Relaxing this order promised next to no gain, so its structure is the one that was relaxed without spin.", "The energy above the hull has no value, since the competing phases weren't searched for spins that no one atom holds, which could lower them too. Nor were the elements, so the formation energy, which such spins could change by much of its size, has no value either. Another structure of this formula, one from Alexandria in space group Cmce, lies 32 meV per atom below the crystal's state without spin.", "The spin density's absolute value adds up to 1.45 μB per formula unit, and the moments within atomic spheres, without their signs, to 0.08. Before it's relaxed, this state lies 3.6 meV per atom below the one without spin, and 3.7 on a finer k-mesh. DFT often gives a metal weak moments that the real one lacks, so this one's may not be real."]}, "run_times": {"relaxation_and_ground_state": ["The learned potential PET-MAD, first guess at the structure, which DFT may not use (5 atoms): 11 s on 4 vCPUs (AMD EPYC).", "r²SCAN single point, 6 runs: from 5 s (5 atoms, 128 k-points, light settings) to 21 s (10 atoms, 64 k-points, spin-polarised, light settings) on 4 vCPUs (AMD EPYC), summing to 69 s.", "r²SCAN relaxation, 2 runs (5 atoms): 9 s (128 k-points, 4 steps) and 10 s (500 k-points, 2 steps) on 4 vCPUs (AMD EPYC).", "r²SCAN single point, 22 runs: from 5 s (5 atoms, 4×4×4 k-mesh, light settings) to 8.2 min (10 atoms, 432 k-points, spin-polarised) on 4 vCPUs (Intel Xeon), summing to 34 min.", "r²SCAN relaxation (10 atoms, 6×6×6 k-mesh, spin-polarised, 2 steps): 3.6 min on 4 vCPUs (Intel Xeon).", "r²SCAN single point with band energies (10 atoms, 6×6×6 k-mesh, bands at 59 k-points, spin-polarised): 5.1 min on 4 vCPUs (Intel Xeon).", "Together these used 3.0 vCPU-hours."]}}